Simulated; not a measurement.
{"formula": "GdRhIn", "space_group": "P-62m", "property": "relaxed structure and formation energy", "method": {"name": "r²SCAN", "program": "dft", "known_error": "On alloys and other crystals with few anions or none in our tests, it missed measured formation enthalpies by 0.05 eV per atom and volumes by 1.5% on average. Its competing phases and elements may have used one too. Put on one zero, their energies agreed within 0.13 meV per atom in nine of ten, but about one magnetic run in fifty ended in another state."}, "notes": ["A learned potential took the relaxation's first steps, and DFT finished it. No distortion of lower symmetry was looked for, except any that an order of spins or orbitals brings, so the crystal may be unstable against one.", "The hull is built from a list of measured and predicted phases of these elements, in the same method. Most of those were relaxed by a learned potential and then loosely by DFT, which in a few left the potential's cell as it was.", "In our tests the cohesive energies of 22 transition metals missed by 0.4 eV per atom on average, and a compound carries its elements' errors in proportion.", "The states at the Fermi level are averaged over about 0.1 eV.", "A label such as Rh1 counts that element's sites, in the structure's order.", "The formation energy is relative to ferromagnetic hcp Gd, fcc Rh and tetragonal In.", "A real form can lie above another if it is made at high pressure or temperature. DFT can also misrank two forms, as r²SCAN puts rutile above anatase, and hcp Co above bcc.", "r²SCAN can choose the wrong magnetic order in a metal."], "caution": "Some of these results are doubtful; see the notes after them.", "structure": {"cell": {"a": 7.501, "c": 3.964}, "sites": [["Gd", "3f", 0.4086, 0, 0], ["Rh", "1a", 0, 0, 0], ["Rh", "2d", "1/3", "2/3", 0.5], ["In", "3g", 0.7463, 0, 0.5]], "relaxed_in": "r²SCAN", "before_relaxation": {"source": "a measured one from the Crystallography Open Database", "space_group": "P-62m", "cell": {"a": 7.498, "c": 3.936}, "sites": [["Gd", "3f", 0.415, 0, 0], ["Rh", "1a", 0, 0, 0], ["Rh", "2d", "1/3", "2/3", 0.5], ["In", "3g", 0.755, 0, 0.5]]}}, "values": {"formation_energy_eV_per_atom": -0.794, "energy_above_hull_meV_per_atom": 9, "cohesive_energy_eV_per_atom": 4.75, "band_gap_eV": 0.0, "states_at_fermi_level_per_eV_per_atom": 0.61, "unenhanced_sommerfeld_coefficient_mJ_per_K2_per_mol_of_atoms": 1.44, "density_g_per_cm3": 9.67, "volume_Å3_per_atom": 21.46, "magnetic_order": "antiferromagnetic", "kind_of_order_is_decided_in_this_method": false, "net_moment_μB_per_formula_unit": 0.0, "dimensions_of_bonding": 3, "is_polar": false, "nearest_neighbours_Å": {"Rh–In": 2.75, "Gd–Rh": 3.01}, "neighbours": {"Gd": "5 Rh (4 at 3.01 and 1 at 3.06 Å) and 6 In (2 at 3.22 and 4 at 3.33 Å)", "Rh1": "6 In at 2.75 Å and 3 Gd at 3.06 Å", "Rh2": "3 In at 2.85 Å and 6 Gd at 3.01 Å", "In": "4 Rh (2 at 2.75 and 2 at 2.85 Å), 6 Gd (2 at 3.22 and 4 at 3.33 Å) and 2 In at 3.30 Å"}, "shortest_distances_of_other_pairs_Å": {"Gd–Gd": 3.93, "Rh–Rh": 3.96}, "lowest_mixture_of_other_formulas": [{"formula": "Gd3Rh2In4", "space_group": "P-6", "share_of_atoms": 0.5, "formation_energy_eV_per_atom": -0.748, "structure_is_from": "OQMD"}, {"formula": "Gd2Rh2In", "space_group": "Immm", "share_of_atoms": 0.278, "formation_energy_eV_per_atom": -0.786, "structure_is_from": "Alexandria"}, {"formula": "GdRh2In", "space_group": "P4/mmm", "share_of_atoms": 0.222, "formation_energy_eV_per_atom": -0.761, "structure_is_from": "OQMD"}], "energy_above_that_mixture_meV_per_atom": -32}, "measured": ["Measured at an unlisted temperature: a = 7.498 Å and c = 3.936 Å (Ferro et al., Zeitschrift für anorganische und allgemeine Chemie 410, 219, 1974; COD 1523608). The relaxed volume is 0.8% larger. In the measured cell, the relaxed fractional coordinates put every atom within 0.07 Å of its measured place. One In atom's 2 nearest In in the measured crystal lie at a mean of 3.18 Å, and in the relaxed one the same atoms lie at a mean of 3.30 Å. Either the calculation or the measurement may be at fault, since published coordinates are often much less sure than the cell.", "The measured Curie temperature is 34 K, with a change to antiferromagnetic order below 16 K, by magnetometry, on a polycrystal (Kumar et al., Sensors, 2024).", "The measured Weiss temperature is 24.3 K, by magnetic susceptibility, on a polycrystal (Kumar et al., Sensors, 2024).", "The measured effective moment of the f ion is 8 μB, by magnetic susceptibility, on a polycrystal (Kumar et al., Sensors, 2024).", "Measured: volume 21.29 Å³/atom (diffraction)."], "notes_on_the_results": {"notes": ["The crystal lies 9 meV per atom above another structure of this formula, one built by analogy with a form of LuRhIn, in space group Pnma. That structure has a formation energy of −0.802 eV per atom and 21.4 Å³ per atom, and is listed with 12 atoms in its primitive cell. On its own mesh of k-points, that structure's gap is zero in r²SCAN.", "The relaxed crystal is itself among the listed phases, one from the Materials Project, and the Materials Project or the COD lists a sample in its space group.", "The magnetic order is undecided, since the lowest states are too close to rank with confidence."]}, "run_times": {"relaxation_and_ground_state": ["r²SCAN single point, 5 runs (9 atoms, spin-polarised): from 18 s (54 k-points) to 73 s (637 k-points) on 4 vCPUs (AMD EPYC), summing to 3.5 min.", "r²SCAN single point, 10 runs (spin-polarised): from 17 s (18 atoms, 135 k-points, light settings) to 77 s (18 atoms, 7×7×7 k-mesh) on 16 vCPUs (AMD EPYC), summing to 7.2 min.", "r²SCAN relaxation, 3 runs (spin-polarised): from 21 s (9 atoms, 250 k-points, 5 steps) to 2.1 min (18 atoms, 7×7×7 k-mesh, 4 steps) on 16 vCPUs (AMD EPYC), summing to 3.0 min.", "r²SCAN single point with band energies (18 atoms, 7×7×7 k-mesh, bands at 122 k-points, spin-polarised): 2.4 min on 16 vCPUs (AMD EPYC).", "Together these used 3.6 vCPU-hours."]}}